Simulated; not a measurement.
{"formula": "TiMn2", "space_group": "P6_3/mmc", "property": "a calculation that gave no result", "of": "relaxed structure and ground state", "method": {"name": "OFR2", "program": "VASP 6.6.1", "in_general": "The crystal is relaxed with density functional theory in VASP, a plane-wave PAW code, using OFR2, a meta-GGA functional that takes the density's Laplacian in place of the orbitals' kinetic energy, with spin. DFT starts from a learned potential's guess (PET-MAD or PET-OMat) where that lies near the starting structure, and from the starting structure too where the guess goes far. A few collinear magnetic orders are tried wherever a moment survives, and the relaxation keeps the starting symmetry unless such an order lowers it. All this is at 0 K, for perfectly ordered crystals, without zero-point energy, spin–orbit coupling, a Hubbard U or long-range dispersion forces. VASP gives the energies, forces and stresses, and our own optimiser moves the atoms and the cell, with the stress corrected for the finite cutoff. In our tests 14 of 17 magnets with up to four atoms gave a result, for 4 to 38 core-hours each, and most larger ones hadn't after three hours on 16 CPUs. Its stress missed its energy's slope by enough to move the volumes of elemental H, Mn and Fe by 4 to 5%, and its forces on Zr were noisy by up to 0.08 eV/Å. Two elements that it doesn't take here converged in it to energies that seem too low by over 0.1 eV per atom, and a compound could do the same."}, "notes": ["Its times may leave out other runs that it had begun."], "structure": {"relaxed_in": null, "starting_structure": "a measured one from the Crystallography Open Database", "before_relaxation": {"space_group": "P6_3/mmc", "cell": {"a": 4.833, "c": 7.938}, "sites": [["Ti", "4f", "1/3", "2/3", 0.064], ["Mn", "2a", 0, 0, 0], ["Mn", "6h", 0.8279, 0.6558, 0.25]]}}, "notes_on_the_results": {"notes": ["The electrons did not reach self-consistency."]}, "run_times": {"this_calculation": ["The learned potential PET-OMat, first guess at the structure, which DFT may not use (12 atoms): 8 s on 4 vCPUs (Intel Xeon).", "VASP, OFR2 single point (12 atoms, 48 k-points, spin-polarised, light settings): 14 min on 4 vCPUs (AMD EPYC).", "The learned potential PET-OMat, finite-difference Hessian to precondition DFT's relaxation (12 atoms): 8 s on 4 vCPUs (Intel Xeon).", "VASP, OFR2 relaxation, with its SCF unconverged, 2 runs (12 atoms, 196 k-points, spin-polarised): 79 to 89 min each on 16 vCPUs.", "VASP, check of an input that wasn't run, unfinished: 2 s on 16 vCPUs (Intel Xeon).", "Together these used 46 vCPU-hours."]}}